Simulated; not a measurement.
{"material": "Sn on c-BN(110)", "family": "contacts to nitride semiconductors", "design": {"semiconductor": "c-BN", "face": "(110)", "contact": "Sn"}, "name": "Sn on c-BN(110)", "semiconductor": "c-BN", "semiconductor_face": "(110)", "contact": "Sn", "contact_structure": "white tin", "contact_space_group": "I4_1/amd", "spin": "none, so any magnetic order is left out", "terminating_element": null, "segregated_element": null, "method": "Periodic cells of alternating semiconductor and contact, each with two interfaces and its own orientation of the contact, which takes the strain. The learned potential PET-MAD chose each cell's endings and arrangement. Our DFT code then relaxed all but the semiconductor's middle in r²SCAN (PAW, 480 eV). A barrier joins r²SCAN's Fermi level to the bulk's HSE06 band edges through the electrostatic potential in that middle, with spin–orbit coupling in the valence edge. It and the interface energy are means of the cell's two interfaces. The interface energy is against the bulk semiconductor and the strained contact, whose strain energy is the learned potential's, at the chemical potentials given, which are in the middle of any range that is left free, and against the pure element for any added atoms. That with no reservoir has each cell at the potentials that favour it least, of those that the two crystals allow. A relaxation has settled once its forces are under 0.12 eV/Å and the next step promises under 0.03 eV, or once they are under 0.35 eV/Å and two steps have gained under 0.03 eV.", "check_against_measurements": {"summary": "This method failed its comparison with measurements on such contacts. Against published electron barriers of 13 contacts on GaN and AlN, it was 1.16 eV off (root mean square), though studies of n-type and p-type layers differ by more than that among themselves. Within one study, the difference between two contacts was 1.00 eV off, which is worse than the 0.42 eV of predicting none. AlGaN₂, BN, most compounds and interface energies are unchecked. That comparison came before the search was made to favour stoichiometric faces, and a rerun of most of its cases was still worse than predicting none. The calculated gaps of GaN and AlN are 3.15 and 5.61 eV, against a measured 3.43 (Liu et al., MRS Proceedings) and 6.02 (Physical Review B 82, 075208, 2010). So these values are this method's, and aren't known to be a real contact's.", "properties": {}}, "notes": ["every interface is clean and at 0 K; the search lets the outer 3 to 4 Å of each crystal mix, which for a reactive metal can take up most or all of the contact, as that may be only 11 Å thick", "the search is short and can miss the lowest arrangement, and the barriers have no image lowering or band bending", "the k-mesh is shifted to leave out the zone's centre, so states at a band's very edge aren't sampled; a negative barrier means that the Fermi level lies in the band, and its size is rough", "VASP supplied the band edges' small steps from the k-mesh to the true extrema, and the spin–orbit shift", "in choosing the cells, any more or less N than a stoichiometric face has was priced at whichever end of the semiconductor's range of chemical potentials favours it least"], "electron_barrier_eV": 2.54, "hole_barrier_eV": 3.24, "hse06_band_gap_eV": 5.78, "interface_energy_J_per_m2": 3.33, "interface_energy_with_no_reservoir_J_per_m2": 3.33, "values_are": "means over the cells", "cells_without_a_result": 0, "barrier_standard_error_eV": 0.14, "barrier_standard_error_is": "from the 0.27 eV by which such a contact's cells usually scatter", "chemical_potentials_against_the_elements_eV": {"B": -1.32, "N": -1.32, "Sn": 0.0}, "cells": [{"contact_face": "(110)", "contact_strains_percent": [5.2, -0.7], "area_angstrom2": 55.4, "formula": "B90N90Sn29", "electron_barrier_eV": 2.49, "hole_barrier_eV": 3.29, "interface_energy_J_per_m2": 3.26, "rough_electron_barriers_at_the_semiconductors_upper_and_lower_faces_from_the_field_in_its_middle_eV": [2.7, 2.29], "k_mesh": [6, 2, 1], "largest_force_eV_per_angstrom": 0.219, "relaxation_settled": true, "thickest_mixed_layer_angstrom": 0.0, "contact_atoms": 29, "contact_atoms_over_3.6_angstrom_from_the_semiconductors": 24, "structure_from_the_learned_potential": {"lattice_angstrom": [[2.555, 3.613, 0.0], [-10.22, 7.227, 0.0], [-3.393, 0.267, 36.095]], "species": ["Sn", "Sn", "Sn", "Sn", "Sn", "Sn", "N", "N", "N", "N", "N", "N", "B", "B", "B", "B", "B", "B", "B", "B", "B", "B", "B", "N", "B", "N", "N", "N", "N", "N", "N", "N", "N", "N", "N", "N", "B", "B", "B", "B", "B", "B", "B", "B", "B", "N", "B", "B", "B", "N", "N", "N", "N", "N", "N", "B", "B", "N", "B", "B", "B", "B", "N", "N", "N", "N", "N", "N", "N", "N", "N", "N", "B", "B", "B", "B", "B", "B", "N", "N", "N", "N", "N", "N", "B", "B", "B", "B", "B", "B", "N", "N", "N", "N", "N", "N", "B", "B", "B", "B", "B", "B", "N", "N", "N", "N", "N", "N", "B", "B", "B", "B", "B", "B", "N", "N", "N", "N", "N", "N", "B", "B", "B", "B", "B", "B", "N", "N", "N", "N", "N", "N", "B", "B", "B", "B", "B", "B", "N", "B", "B", "B", "B", "B", "B", "N", "N", "N", "N", "N", "B", "B", "B", "N", "N", "B", "N", "N", "B", "B", "N", "N", "B", "N", "B", "B", "B", "N", "B", "B", "N", "N", "N", "N", "B", "B", "B", "B", "N", "B", "N", "B", "N", "N", "N", "N", "Sn", "Sn", "Sn", "Sn", "Sn", "Sn", "Sn", "Sn", "Sn", "Sn", "Sn", "Sn", "Sn", "Sn", "Sn", "Sn", "Sn", "Sn", "Sn", "Sn", "Sn", "Sn", "Sn"], "cartesian_positions_angstrom": [[-1.718, 4.122, -14.203], [-8.078, 6.067, -14.122], [-6.295, 3.792, -13.865], [0.271, 2.102, -13.72], [-3.912, 4.87, -12.47], [0.005, -0.381, -12.272], [-7.664, 9.849, -9.591], [0.002, 2.635, -9.592], [-2.556, 2.64, -9.584], [-2.554, 6.257, -9.574], [-5.111, 6.254, -9.574], [-7.667, 6.248, -9.582], [-1.281, 1.988, -9.349], [-6.384, 5.597, -9.341], [1.263, 1.975, -9.343], [-1.279, 5.602, -9.346], [-3.832, 5.594, -9.347], [-6.374, 9.198, -9.336], [-2.556, 3.609, -8.334], [-5.11, 3.606, -8.332], [-0.004, -0.004, -8.328], [-0.002, 3.606, -8.334], [-5.107, 7.216, -8.332], [1.277, 4.484, -8.338], [-7.665, 7.214, -8.33], [-3.834, 8.099, -8.331], [-8.945, 8.094, -8.335], [-1.276, 4.486, -8.335], [-6.388, 8.096, -8.329], [-3.835, 4.488, -8.327], [-7.669, 9.928, -7.028], [-2.554, 2.703, -7.022], [-0.003, 2.703, -7.024], [-2.555, 6.316, -7.021], [-7.666, 6.312, -7.023], [-5.106, 6.317, -7.022], [-1.28, 1.805, -6.995], [-1.276, 5.419, -6.999], [-6.382, 5.415, -6.996], [-3.83, 5.413, -6.996], [1.272, 1.803, -6.996], [-6.388, 9.027, -6.994], [-2.552, 3.61, -5.737], [-0.001, -0.003, -5.74], [-0.001, 3.61, -5.738], [-1.279, 0.898, -5.75], [-5.108, 7.219, -5.737], [-5.106, 3.611, -5.74], [-7.664, 7.221, -5.739], [-6.388, 4.509, -5.75], [-1.276, 4.514, -5.75], [-6.388, 8.124, -5.749], [-3.828, 4.512, -5.746], [-8.944, 8.125, -5.749], [-2.554, 2.706, -4.469], [-1.275, 1.807, -4.462], [-3.828, 5.42, -4.462], [-7.664, 9.934, -4.471], [-6.387, 5.417, -4.464], [-6.385, 9.032, -4.463], [-1.278, 5.42, -4.462], [1.278, 1.807, -4.462], [0.001, 2.708, -4.468], [-5.11, 6.318, -4.467], [-7.664, 6.322, -4.468], [-2.553, 6.324, -4.469], [-6.387, 8.13, -3.194], [-3.832, 4.517, -3.194], [-6.387, 4.517, -3.194], [-1.278, 4.517, -3.194], [-8.942, 8.13, -3.194], [-1.278, 0.903, -3.194], [-7.665, 7.227, -3.194], [-5.11, 3.613, -3.194], [-5.11, 7.227, -3.194], [-2.555, 3.613, -3.194], [-10.22, 7.227, -3.194], [0.0, 3.613, -3.194], [-7.665, 6.323, -1.916], [-2.555, 6.323, -1.916], [-5.11, 6.323, -1.916], [-2.555, 2.71, -1.916], [-7.665, 9.936, -1.916], [0.0, 2.71, -1.916], [-6.387, 9.033, -1.916], [-3.832, 5.42, -1.916], [-6.387, 5.42, -1.916], [-1.278, 5.42, -1.916], [1.278, 1.807, -1.916], [-1.278, 1.807, -1.916], [-6.387, 8.13, -0.639], [-3.832, 4.517, -0.639], [-6.387, 4.517, -0.639], [-1.278, 4.517, -0.639], [-8.942, 8.13, -0.639], [-1.278, 0.903, -0.639], [-7.665, 7.227, -0.639], [-5.11, 3.613, -0.639], [-5.11, 7.227, -0.639], [-2.555, 3.613, -0.639], [0.0, 0.0, -0.639], [0.0, 3.613, -0.639], [-7.665, 6.323, 0.639], [-2.555, 6.323, 0.639], [-5.11, 6.323, 0.639], [-2.555, 2.71, 0.639], [-7.665, 9.936, 0.639], [0.0, 2.71, 0.639], [-6.387, 9.033, 0.639], [-3.832, 5.42, 0.639], [-6.387, 5.42, 0.639], [-1.278, 5.42, 0.639], [-8.942, 9.033, 0.639], [-1.278, 1.807, 0.639], [-6.387, 8.13, 1.916], [-3.832, 4.517, 1.916], [-6.387, 4.517, 1.916], [-1.278, 4.517, 1.916], [-8.942, 8.13, 1.916], [-1.278, 0.903, 1.916], [-7.665, 7.227, 1.916], [-5.11, 3.613, 1.916], [-5.11, 7.227, 1.916], [-2.555, 3.613, 1.916], [-10.22, 7.227, 1.916], [0.0, 3.613, 1.916], [-7.665, 6.323, 3.194], [-2.555, 6.323, 3.194], [-5.11, 6.323, 3.194], [-2.555, 2.71, 3.194], [-7.665, 9.936, 3.194], [0.0, 2.71, 3.194], [-6.387, 9.033, 3.194], [-3.832, 5.42, 3.194], [-6.387, 5.42, 3.194], [-1.278, 5.42, 3.194], [1.278, 1.807, 3.194], [-1.278, 1.807, 3.194], [-3.831, 4.515, 4.473], [-5.104, 3.61, 4.46], [-5.112, 7.225, 4.463], [-0.002, -0.0, 4.459], [-7.659, 7.226, 4.46], [-2.556, 3.61, 4.465], [0.001, 3.61, 4.462], [-6.387, 4.508, 4.467], [-8.942, 8.124, 4.471], [-1.28, 0.9, 4.472], [-1.278, 4.511, 4.472], [-6.388, 8.131, 4.475], [1.276, 1.807, 5.706], [-6.386, 5.412, 5.706], [-1.278, 5.42, 5.71], [-7.667, 9.926, 5.744], [-2.549, 6.318, 5.74], [-3.827, 5.416, 5.74], [-5.115, 6.313, 5.751], [-7.658, 6.316, 5.745], [-6.382, 9.029, 5.739], [-1.28, 1.8, 5.738], [-0.001, 2.7, 5.748], [-2.558, 2.703, 5.755], [-5.092, 3.605, 7.032], [-3.829, 4.503, 7.032], [-0.011, -0.008, 7.024], [-7.654, 7.211, 7.031], [-2.56, 3.613, 7.034], [-6.391, 8.112, 7.037], [-5.122, 7.213, 7.037], [0.01, 3.601, 7.037], [-1.279, 0.888, 7.039], [-3.834, 8.077, 7.055], [-8.94, 8.079, 7.054], [-1.27, 4.475, 7.063], [1.28, 1.953, 8.036], [-6.38, 5.559, 8.038], [-1.283, 5.586, 8.047], [-6.386, 9.092, 8.276], [-2.522, 6.29, 8.269], [-3.808, 5.486, 8.28], [-7.692, 9.889, 8.293], [-1.27, 1.863, 8.288], [-5.137, 6.263, 8.312], [-7.629, 6.264, 8.299], [0.036, 2.653, 8.298], [-2.581, 2.663, 8.314], [-3.536, 3.989, 10.082], [-6.405, 7.477, 10.046], [1.377, 3.836, 10.065], [-9.052, 8.644, 11.812], [-1.133, 3.697, 11.908], [-6.978, 5.41, 12.004], [-2.752, 6.472, 12.087], [-4.616, 5.173, 14.09], [-6.673, 7.915, 13.862], [1.803, 3.506, 14.06], [-2.851, 2.322, 13.886], [-8.503, 6.655, 15.935], [-0.074, 2.352, 16.129], [-2.043, 4.74, 16.023], [-4.072, 7.746, 16.088], [-5.815, 6.379, 18.105], [-7.818, 8.936, 17.942], [-1.932, 1.074, 18.144], [-4.058, 3.468, 17.927], [-9.773, 7.778, 20.05], [-1.311, 3.52, 20.293], [-3.444, 5.885, 20.005], [-7.83, 5.239, 20.199]]}, "structure_relaxed_in_r2scan": {"lattice_angstrom": [[2.555, 3.613, 0.0], [-10.22, 7.227, 0.0], [-3.133, 0.468, 36.26]], "species": ["Sn", "Sn", "Sn", "Sn", "Sn", "Sn", "N", "N", "N", "N", "N", "N", "B", "B", "B", "B", "B", "B", "B", "B", "B", "B", "B", "N", "B", "N", "N", "N", "N", "N", "N", "N", "N", "N", "N", "N", "B", "B", "B", "B", "B", "B", "B", "B", "B", "N", "B", "B", "B", "N", "N", "N", "N", "N", "N", "B", "B", "N", "B", "B", "B", "B", "N", "N", "N", "N", "N", "N", "N", "N", "N", "N", "B", "B", "B", "B", "B", "B", "N", "N", "N", "N", "N", "N", "B", "B", "B", "B", "B", "B", "N", "N", "N", "N", "N", "N", "B", "B", "B", "B", "B", "B", "N", "N", "N", "N", "N", "N", "B", "B", "B", "B", "B", "B", "N", "N", "N", "N", "N", "N", "B", "B", "B", "B", "B", "B", "N", "N", "N", "N", "N", "N", "B", "B", "B", "B", "B", "B", "N", "B", "B", "B", "B", "B", "B", "N", "N", "N", "N", "N", "B", "B", "B", "N", "N", "B", "N", "N", "B", "B", "N", "N", "B", "N", "B", "B", "B", "N", "B", "B", "N", "N", "N", "N", "B", "B", "B", "B", "N", "B", "N", "B", "N", "N", "N", "N", "Sn", "Sn", "Sn", "Sn", "Sn", "Sn", "Sn", "Sn", "Sn", "Sn", "Sn", "Sn", "Sn", "Sn", "Sn", "Sn", "Sn", "Sn", "Sn", "Sn", "Sn", "Sn", "Sn"], "cartesian_positions_angstrom": [[-1.85, 3.978, -14.316], [-8.081, 5.776, -14.33], [-6.18, 3.677, -13.788], [0.222, 2.039, -13.869], [-3.854, 4.78, -12.38], [0.048, -0.484, -12.594], [-7.666, 9.862, -9.559], [0.002, 2.643, -9.568], [-2.55, 2.646, -9.573], [-2.547, 6.273, -9.572], [-5.116, 6.275, -9.572], [-7.669, 6.262, -9.569], [-1.279, 1.984, -9.358], [-6.384, 5.605, -9.361], [1.271, 1.976, -9.347], [-1.277, 5.605, -9.362], [-3.83, 5.58, -9.425], [-6.381, 9.204, -9.346], [-2.555, 3.623, -8.359], [-5.104, 3.621, -8.361], [-0.007, 0.002, -8.342], [-0.004, 3.619, -8.353], [-5.103, 7.228, -8.355], [1.274, 4.494, -8.328], [-7.665, 7.229, -8.348], [-3.829, 8.112, -8.333], [-8.947, 8.101, -8.323], [-1.277, 4.499, -8.333], [-6.385, 8.105, -8.325], [-3.829, 4.501, -8.339], [-7.666, 9.936, -7.016], [-2.559, 2.71, -7.023], [-0.002, 2.707, -7.021], [-2.55, 6.33, -7.021], [-7.667, 6.32, -7.02], [-5.103, 6.322, -7.023], [-1.283, 1.813, -7.004], [-1.28, 5.423, -7.006], [-6.382, 5.425, -7.011], [-3.823, 5.424, -7.021], [1.276, 1.81, -7.004], [-6.389, 9.033, -7.004], [-2.555, 3.61, -5.752], [-0.002, -0.006, -5.743], [-0.002, 3.607, -5.749], [-1.279, 0.897, -5.748], [-5.108, 7.221, -5.752], [-5.109, 3.612, -5.749], [-7.664, 7.22, -5.749], [-6.388, 4.514, -5.752], [-1.276, 4.512, -5.744], [-6.388, 8.125, -5.746], [-3.83, 4.514, -5.752], [-8.943, 8.123, -5.749], [-2.553, 2.71, -4.47], [-1.278, 1.806, -4.469], [-3.835, 5.419, -4.471], [-7.666, 9.933, -4.466], [-6.386, 5.418, -4.47], [-6.385, 9.032, -4.467], [-1.277, 5.422, -4.467], [1.276, 1.803, -4.469], [0.001, 2.708, -4.467], [-5.112, 6.324, -4.471], [-7.663, 6.323, -4.469], [-2.556, 6.322, -4.469], [-6.387, 8.13, -3.194], [-3.832, 4.517, -3.194], [-6.387, 4.517, -3.194], [-1.278, 4.517, -3.194], [-8.942, 8.13, -3.194], [-1.278, 0.903, -3.194], [-7.665, 7.227, -3.194], [-5.11, 3.613, -3.194], [-5.11, 7.227, -3.194], [-2.555, 3.613, -3.194], [-10.22, 7.227, -3.194], [0.0, 3.613, -3.194], [-7.665, 6.323, -1.916], [-2.555, 6.323, -1.916], [-5.11, 6.323, -1.916], [-2.555, 2.71, -1.916], [-7.665, 9.936, -1.916], [0.0, 2.71, -1.916], [-6.387, 9.033, -1.916], [-3.832, 5.42, -1.916], [-6.387, 5.42, -1.916], [-1.278, 5.42, -1.916], [1.278, 1.807, -1.916], [-1.278, 1.807, -1.916], [-6.387, 8.13, -0.639], [-3.832, 4.517, -0.639], [-6.387, 4.517, -0.639], [-1.278, 4.517, -0.639], [-8.942, 8.13, -0.639], [-1.278, 0.903, -0.639], [-7.665, 7.227, -0.639], [-5.11, 3.613, -0.639], [-5.11, 7.227, -0.639], [-2.555, 3.613, -0.639], [0.0, 0.0, -0.639], [0.0, 3.613, -0.639], [-7.665, 6.323, 0.639], [-2.555, 6.323, 0.639], [-5.11, 6.323, 0.639], [-2.555, 2.71, 0.639], [-7.665, 9.936, 0.639], [0.0, 2.71, 0.639], [-6.387, 9.033, 0.639], [-3.832, 5.42, 0.639], [-6.387, 5.42, 0.639], [-1.278, 5.42, 0.639], [-8.942, 9.033, 0.639], [-1.278, 1.807, 0.639], [-6.387, 8.13, 1.916], [-3.832, 4.517, 1.916], [-6.387, 4.517, 1.916], [-1.278, 4.517, 1.916], [-8.942, 8.13, 1.916], [-1.278, 0.903, 1.916], [-7.665, 7.227, 1.916], [-5.11, 3.613, 1.916], [-5.11, 7.227, 1.916], [-2.555, 3.613, 1.916], [-10.22, 7.227, 1.916], [0.0, 3.613, 1.916], [-7.665, 6.323, 3.194], [-2.555, 6.323, 3.194], [-5.11, 6.323, 3.194], [-2.555, 2.71, 3.194], [-7.665, 9.936, 3.194], [0.0, 2.71, 3.194], [-6.387, 9.033, 3.194], [-3.832, 5.42, 3.194], [-6.387, 5.42, 3.194], [-1.278, 5.42, 3.194], [1.278, 1.807, 3.194], [-1.278, 1.807, 3.194], [-3.832, 4.517, 4.468], [-5.109, 3.615, 4.471], [-5.112, 7.226, 4.475], [-0.002, 0.0, 4.472], [-7.664, 7.226, 4.474], [-2.557, 3.613, 4.472], [0.003, 3.612, 4.473], [-6.39, 4.517, 4.471], [-8.942, 8.13, 4.471], [-1.277, 0.903, 4.47], [-1.277, 4.514, 4.468], [-6.389, 8.13, 4.473], [1.276, 1.817, 5.725], [-6.387, 5.427, 5.73], [-1.28, 5.428, 5.722], [-7.666, 9.938, 5.742], [-2.552, 6.326, 5.736], [-3.831, 5.423, 5.754], [-5.112, 6.325, 5.745], [-7.665, 6.325, 5.748], [-6.387, 9.033, 5.756], [-1.277, 1.808, 5.756], [0.001, 2.713, 5.744], [-2.557, 2.71, 5.745], [-5.096, 3.623, 7.052], [-3.829, 4.518, 7.027], [-0.012, 0.012, 7.048], [-7.658, 7.232, 7.055], [-2.569, 3.622, 7.045], [-6.39, 8.129, 7.047], [-5.118, 7.228, 7.067], [0.009, 3.621, 7.059], [-1.28, 0.906, 7.034], [-3.832, 8.108, 7.048], [-8.942, 8.108, 7.047], [-1.28, 4.494, 7.045], [1.271, 1.986, 8.054], [-6.378, 5.592, 8.06], [-1.288, 5.596, 8.047], [-6.398, 9.113, 8.287], [-2.525, 6.299, 8.283], [-3.824, 5.497, 8.305], [-7.691, 9.909, 8.29], [-1.27, 1.869, 8.312], [-5.133, 6.283, 8.302], [-7.646, 6.282, 8.308], [0.025, 2.676, 8.293], [-2.586, 2.674, 8.306], [-3.576, 3.963, 10.069], [-6.616, 7.565, 10.173], [1.394, 3.97, 10.155], [-9.034, 8.616, 11.842], [-1.128, 3.738, 11.777], [-6.964, 5.355, 12.008], [-2.616, 6.539, 12.252], [-4.476, 5.15, 14.177], [-6.471, 7.71, 13.904], [2.024, 3.412, 14.021], [-2.551, 2.1, 13.807], [-8.462, 6.683, 16.016], [0.117, 2.435, 16.177], [-2.035, 4.75, 15.956], [-4.021, 7.813, 16.141], [-5.648, 6.358, 18.209], [-7.565, 8.799, 17.984], [-1.725, 1.099, 18.157], [-3.859, 3.334, 17.87], [-9.638, 7.823, 20.058], [-1.177, 3.614, 20.255], [-3.273, 5.937, 20.07], [-7.723, 5.25, 20.245]]}}, {"contact_face": "(110)", "contact_strains_percent": [5.2, -0.7], "area_angstrom2": 55.4, "formula": "B84N84Sn28", "electron_barrier_eV": 2.76, "hole_barrier_eV": 3.03, "interface_energy_J_per_m2": 3.29, "k_mesh": [6, 2, 1], "largest_force_eV_per_angstrom": 0.213, "relaxation_settled": true, "thickest_mixed_layer_angstrom": 0.0, "contact_atoms": 28, "contact_atoms_over_3.6_angstrom_from_the_semiconductors": 24, "structure_from_the_learned_potential": {"lattice_angstrom": [[2.555, 3.613, 0.0], [-10.22, 7.227, 0.0], [-0.046, -0.167, 35.459]], "species": ["Sn", "Sn", "Sn", "Sn", "Sn", "Sn", "N", "N", "N", "N", "N", "N", "B", "B", "B", "B", "B", "B", "B", "B", "B", "B", "N", "B", "N", "B", "N", "N", "N", "N", "N", "N", "N", "N", "N", "N", "B", "B", "B", "B", "B", "B", "N", "N", "B", "B", "N", "B", "N", "N", "B", "B", "B", "N", "N", "N", "N", "N", "N", "N", "B", "B", "B", "B", "B", "B", "N", "N", "N", "N", "N", "N", "B", "B", "B", "B", "B", "B", "N", "N", "N", "N", "N", "N", "B", "B", "B", "B", "B", "B", "N", "N", "N", "N", "N", "N", "B", "B", "B", "B", "B", "B", "N", "N", "N", "N", "N", "N", "B", "B", "B", "B", "B", "B", "N", "N", "N", "N", "N", "N", "B", "B", "B", "B", "B", "B", "B", "N", "N", "N", "B", "B", "B", "N", "B", "B", "N", "N", "B", "B", "B", "B", "B", "N", "N", "N", "N", "N", "B", "N", "N", "N", "N", "B", "N", "B", "N", "B", "B", "B", "N", "B", "B", "B", "B", "B", "B", "B", "N", "N", "N", "N", "N", "N", "Sn", "Sn", "Sn", "Sn", "Sn", "Sn", "Sn", "Sn", "Sn", "Sn", "Sn", "Sn", "Sn", "Sn", "Sn", "Sn", "Sn", "Sn", "Sn", "Sn", "Sn", "Sn"], "cartesian_positions_angstrom": [[-3.576, 5.033, -12.95], [-7.492, 10.436, -12.633], [-0.909, 4.084, -12.436], [-7.418, 5.67, -12.441], [-5.082, 6.641, -11.114], [-1.232, 1.531, -10.916], [1.278, 4.419, -8.329], [-1.275, 4.431, -8.317], [-8.946, 8.045, -8.31], [-3.832, 4.441, -8.303], [-6.389, 8.057, -8.287], [-3.829, 8.061, -8.294], [-2.56, 3.785, -8.075], [0.015, 0.149, -8.065], [-5.108, 7.391, -8.075], [-0.016, 3.767, -8.074], [-5.11, 3.788, -8.068], [-7.661, 7.394, -8.063], [-3.832, 5.408, -7.053], [-1.282, 1.795, -7.048], [-1.28, 5.405, -7.057], [1.276, 1.786, -7.054], [-2.555, 2.669, -7.063], [-6.384, 9.016, -7.049], [-0.005, 2.668, -7.059], [-6.384, 5.408, -7.052], [-2.552, 6.285, -7.056], [-7.668, 9.895, -7.051], [-7.666, 6.285, -7.05], [-5.107, 6.29, -7.047], [-1.277, 0.892, -5.751], [-3.832, 4.506, -5.743], [-6.385, 4.506, -5.743], [-1.279, 4.505, -5.749], [-8.943, 8.123, -5.745], [-6.388, 8.12, -5.741], [-2.557, 3.61, -5.719], [-0.002, 3.612, -5.719], [0.004, -0.006, -5.718], [-7.664, 7.221, -5.718], [-5.108, 3.608, -5.719], [-5.108, 7.221, -5.72], [-2.555, 2.703, -4.474], [-0.001, 2.706, -4.476], [-6.386, 5.415, -4.464], [-1.277, 1.805, -4.462], [-7.665, 9.932, -4.473], [-3.832, 5.416, -4.462], [-2.554, 6.315, -4.471], [-7.665, 6.317, -4.471], [1.279, 1.804, -4.461], [-1.277, 5.415, -4.464], [-6.385, 9.028, -4.462], [-5.11, 6.317, -4.471], [-6.387, 8.13, -3.194], [-3.832, 4.517, -3.194], [-6.387, 4.517, -3.194], [-1.278, 4.517, -3.194], [-8.942, 8.13, -3.194], [-1.278, 0.903, -3.194], [-7.665, 7.227, -3.194], [-5.11, 3.613, -3.194], [-5.11, 7.227, -3.194], [-2.555, 3.613, -3.194], [-10.22, 7.227, -3.194], [0.0, 3.613, -3.194], [-7.665, 6.323, -1.916], [-2.555, 6.323, -1.916], [-5.11, 6.323, -1.916], [-2.555, 2.71, -1.916], [-7.665, 9.936, -1.916], [0.0, 2.71, -1.916], [-6.387, 9.033, -1.916], [-3.832, 5.42, -1.916], [-6.387, 5.42, -1.916], [-1.278, 5.42, -1.916], [1.278, 1.807, -1.916], [-1.278, 1.807, -1.916], [-6.387, 8.13, -0.639], [-3.832, 4.517, -0.639], [-6.387, 4.517, -0.639], [-1.278, 4.517, -0.639], [-8.942, 8.13, -0.639], [-1.278, 0.903, -0.639], [-7.665, 7.227, -0.639], [-5.11, 3.613, -0.639], [-5.11, 7.227, -0.639], [-2.555, 3.613, -0.639], [0.0, 0.0, -0.639], [0.0, 3.613, -0.639], [-7.665, 6.323, 0.639], [-2.555, 6.323, 0.639], [-5.11, 6.323, 0.639], [-2.555, 2.71, 0.639], [-7.665, 9.936, 0.639], [0.0, 2.71, 0.639], [-6.387, 9.033, 0.639], [-3.832, 5.42, 0.639], [-6.387, 5.42, 0.639], [-1.278, 5.42, 0.639], [-8.942, 9.033, 0.639], [-1.278, 1.807, 0.639], [-6.387, 8.13, 1.916], [-3.832, 4.517, 1.916], [-6.387, 4.517, 1.916], [-1.278, 4.517, 1.916], [-8.942, 8.13, 1.916], [-1.278, 0.903, 1.916], [-7.665, 7.227, 1.916], [-5.11, 3.613, 1.916], [-5.11, 7.227, 1.916], [-2.555, 3.613, 1.916], [-10.22, 7.227, 1.916], [0.0, 3.613, 1.916], [-7.665, 6.323, 3.194], [-2.555, 6.323, 3.194], [-5.11, 6.323, 3.194], [-2.555, 2.71, 3.194], [-7.665, 9.936, 3.194], [0.0, 2.71, 3.194], [-6.387, 9.033, 3.194], [-3.832, 5.42, 3.194], [-6.387, 5.42, 3.194], [-1.278, 5.42, 3.194], [1.278, 1.807, 3.194], [-1.278, 1.807, 3.194], [-0.001, 3.611, 4.462], [-6.387, 4.511, 4.47], [-8.944, 8.125, 4.47], [-1.279, 0.898, 4.473], [-2.556, 3.609, 4.464], [-5.107, 7.221, 4.463], [0.001, -0.004, 4.463], [-1.279, 4.51, 4.472], [-7.663, 7.222, 4.462], [-5.11, 3.61, 4.463], [-6.386, 8.123, 4.47], [-3.833, 4.51, 4.472], [-1.282, 1.807, 5.715], [1.278, 1.802, 5.714], [-1.28, 5.418, 5.717], [-6.385, 5.416, 5.719], [-6.385, 9.03, 5.717], [-7.664, 6.315, 5.741], [-5.11, 6.316, 5.744], [-7.667, 9.927, 5.745], [-0.002, 2.701, 5.749], [-2.559, 2.701, 5.748], [-3.832, 5.418, 5.719], [-2.554, 6.314, 5.744], [1.275, 4.482, 7.055], [-8.944, 8.094, 7.048], [-6.384, 4.489, 7.047], [-7.661, 7.216, 7.049], [-1.277, 4.48, 7.06], [-0.001, -0.012, 7.05], [-6.387, 8.097, 7.051], [-0.002, 3.61, 7.047], [-5.111, 3.608, 7.052], [-5.105, 7.221, 7.052], [-3.832, 4.482, 7.056], [-2.557, 3.605, 7.056], [1.291, 1.964, 8.059], [-1.291, 1.97, 8.067], [-6.386, 5.589, 8.077], [-3.834, 5.599, 8.065], [-1.282, 5.596, 8.072], [-6.384, 9.21, 8.059], [-7.666, 6.258, 8.286], [-2.555, 6.253, 8.297], [-7.669, 9.862, 8.301], [0.001, 2.622, 8.315], [-2.554, 2.632, 8.311], [-5.107, 6.262, 8.294], [0.022, 3.221, 11.024], [-6.426, 4.743, 11.109], [-6.17, 7.359, 12.481], [-2.228, 2.156, 12.491], [-8.778, 8.539, 12.738], [-2.357, 6.728, 12.937], [-7.228, 10.15, 14.68], [-6.816, 5.376, 14.581], [-0.276, 3.623, 14.543], [-3.335, 4.72, 14.817], [-7.316, 7.828, 16.736], [-4.382, 6.739, 16.718], [-0.356, 1.408, 16.703], [-3.348, 2.328, 16.715], [1.024, 3.154, 18.776], [-8.531, 5.986, 18.788], [-1.947, 4.045, 18.79], [-5.617, 4.909, 18.737], [-8.563, 8.281, 20.865], [-5.584, 7.16, 20.893], [-1.557, 1.746, 20.988], [-2.056, 6.479, 20.627]]}, "structure_relaxed_in_r2scan": {"lattice_angstrom": [[2.555, 3.613, 0.0], [-10.22, 7.227, 0.0], [-0.259, -0.383, 34.979]], "species": ["Sn", "Sn", "Sn", "Sn", "Sn", "Sn", "N", "N", "N", "N", "N", "N", "B", "B", "B", "B", "B", "B", "B", "B", "B", "B", "N", "B", "N", "B", "N", "N", "N", "N", "N", "N", "N", "N", "N", "N", "B", "B", "B", "B", "B", "B", "N", "N", "B", "B", "N", "B", "N", "N", "B", "B", "B", "N", "N", "N", "N", "N", "N", "N", "B", "B", "B", "B", "B", "B", "N", "N", "N", "N", "N", "N", "B", "B", "B", "B", "B", "B", "N", "N", "N", "N", "N", "N", "B", "B", "B", "B", "B", "B", "N", "N", "N", "N", "N", "N", "B", "B", "B", "B", "B", "B", "N", "N", "N", "N", "N", "N", "B", "B", "B", "B", "B", "B", "N", "N", "N", "N", "N", "N", "B", "B", "B", "B", "B", "B", "B", "N", "N", "N", "B", "B", "B", "N", "B", "B", "N", "N", "B", "B", "B", "B", "B", "N", "N", "N", "N", "N", "B", "N", "N", "N", "N", "B", "N", "B", "N", "B", "B", "B", "N", "B", "B", "B", "B", "B", "B", "B", "N", "N", "N", "N", "N", "N", "Sn", "Sn", "Sn", "Sn", "Sn", "Sn", "Sn", "Sn", "Sn", "Sn", "Sn", "Sn", "Sn", "Sn", "Sn", "Sn", "Sn", "Sn", "Sn", "Sn", "Sn", "Sn"], "cartesian_positions_angstrom": [[-3.221, 5.595, -12.388], [-7.029, 10.846, -12.466], [-0.578, 4.582, -12.115], [-7.521, 5.392, -11.832], [-5.232, 6.462, -10.548], [-0.793, 1.88, -10.766], [1.281, 4.436, -8.307], [-1.273, 4.464, -8.289], [-8.955, 8.07, -8.285], [-3.814, 4.456, -8.289], [-6.408, 8.099, -8.281], [-3.802, 8.088, -8.283], [-2.552, 3.799, -8.076], [0.014, 0.158, -8.059], [-5.102, 7.319, -8.277], [-0.015, 3.778, -8.092], [-5.102, 3.808, -8.077], [-7.657, 7.419, -8.076], [-3.833, 5.444, -7.075], [-1.28, 1.816, -7.059], [-1.278, 5.436, -7.07], [1.277, 1.812, -7.064], [-2.548, 2.689, -7.052], [-6.374, 9.028, -7.077], [-0.004, 2.69, -7.052], [-6.37, 5.426, -7.084], [-2.547, 6.312, -7.047], [-7.666, 9.917, -7.036], [-7.66, 6.306, -7.053], [-5.099, 6.312, -7.05], [-1.276, 0.908, -5.748], [-3.827, 4.522, -5.741], [-6.382, 4.521, -5.743], [-1.275, 4.522, -5.74], [-8.941, 8.132, -5.742], [-6.383, 8.131, -5.743], [-2.557, 3.627, -5.727], [-0.002, 3.624, -5.728], [0.005, 0.002, -5.725], [-7.653, 7.226, -5.736], [-5.11, 3.627, -5.729], [-5.102, 7.226, -5.762], [-2.553, 2.708, -4.472], [0.001, 2.708, -4.473], [-6.383, 5.416, -4.477], [-1.278, 1.808, -4.47], [-7.665, 9.934, -4.47], [-3.835, 5.422, -4.472], [-2.553, 6.321, -4.47], [-7.662, 6.322, -4.47], [1.281, 1.802, -4.471], [-1.28, 5.422, -4.468], [-6.379, 9.028, -4.476], [-5.108, 6.321, -4.472], [-6.387, 8.13, -3.194], [-3.832, 4.517, -3.194], [-6.387, 4.517, -3.194], [-1.278, 4.517, -3.194], [-8.942, 8.13, -3.194], [-1.278, 0.903, -3.194], [-7.665, 7.227, -3.194], [-5.11, 3.613, -3.194], [-5.11, 7.227, -3.194], [-2.555, 3.613, -3.194], [-10.22, 7.227, -3.194], [0.0, 3.613, -3.194], [-7.665, 6.323, -1.916], [-2.555, 6.323, -1.916], [-5.11, 6.323, -1.916], [-2.555, 2.71, -1.916], [-7.665, 9.936, -1.916], [0.0, 2.71, -1.916], [-6.387, 9.033, -1.916], [-3.832, 5.42, -1.916], [-6.387, 5.42, -1.916], [-1.278, 5.42, -1.916], [1.278, 1.807, -1.916], [-1.278, 1.807, -1.916], [-6.387, 8.13, -0.639], [-3.832, 4.517, -0.639], [-6.387, 4.517, -0.639], [-1.278, 4.517, -0.639], [-8.942, 8.13, -0.639], [-1.278, 0.903, -0.639], [-7.665, 7.227, -0.639], [-5.11, 3.613, -0.639], [-5.11, 7.227, -0.639], [-2.555, 3.613, -0.639], [0.0, 0.0, -0.639], [0.0, 3.613, -0.639], [-7.665, 6.323, 0.639], [-2.555, 6.323, 0.639], [-5.11, 6.323, 0.639], [-2.555, 2.71, 0.639], [-7.665, 9.936, 0.639], [0.0, 2.71, 0.639], [-6.387, 9.033, 0.639], [-3.832, 5.42, 0.639], [-6.387, 5.42, 0.639], [-1.278, 5.42, 0.639], [-8.942, 9.033, 0.639], [-1.278, 1.807, 0.639], [-6.387, 8.13, 1.916], [-3.832, 4.517, 1.916], [-6.387, 4.517, 1.916], [-1.278, 4.517, 1.916], [-8.942, 8.13, 1.916], [-1.278, 0.903, 1.916], [-7.665, 7.227, 1.916], [-5.11, 3.613, 1.916], [-5.11, 7.227, 1.916], [-2.555, 3.613, 1.916], [-10.22, 7.227, 1.916], [0.0, 3.613, 1.916], [-7.665, 6.323, 3.194], [-2.555, 6.323, 3.194], [-5.11, 6.323, 3.194], [-2.555, 2.71, 3.194], [-7.665, 9.936, 3.194], [0.0, 2.71, 3.194], [-6.387, 9.033, 3.194], [-3.832, 5.42, 3.194], [-6.387, 5.42, 3.194], [-1.278, 5.42, 3.194], [1.278, 1.807, 3.194], [-1.278, 1.807, 3.194], [0.001, 3.614, 4.469], [-6.387, 4.513, 4.474], [-8.942, 8.123, 4.469], [-1.275, 0.902, 4.474], [-2.56, 3.615, 4.469], [-5.107, 7.222, 4.478], [0.003, -0.007, 4.472], [-1.276, 4.513, 4.472], [-7.658, 7.218, 4.475], [-5.116, 3.612, 4.473], [-6.386, 8.125, 4.471], [-3.835, 4.514, 4.471], [-1.281, 1.818, 5.725], [1.283, 1.805, 5.725], [-1.283, 5.431, 5.727], [-6.384, 5.416, 5.761], [-6.376, 9.031, 5.736], [-7.661, 6.324, 5.744], [-5.11, 6.324, 5.746], [-7.664, 9.935, 5.744], [0.003, 2.71, 5.744], [-2.556, 2.713, 5.741], [-3.837, 5.431, 5.73], [-2.554, 6.327, 5.744], [1.275, 4.498, 7.049], [-8.943, 8.108, 7.04], [-6.386, 4.5, 7.057], [-7.654, 7.219, 7.078], [-1.276, 4.492, 7.053], [-0.0, 0.004, 7.067], [-6.386, 8.11, 7.058], [-0.002, 3.624, 7.056], [-5.116, 3.631, 7.079], [-5.1, 7.226, 7.086], [-3.829, 4.5, 7.051], [-2.56, 3.625, 7.071], [1.288, 1.968, 8.061], [-1.293, 1.978, 8.075], [-6.387, 5.508, 8.269], [-3.83, 5.605, 8.082], [-1.279, 5.598, 8.079], [-6.382, 9.222, 8.081], [-7.685, 6.289, 8.284], [-2.542, 6.255, 8.292], [-7.678, 9.875, 8.289], [-0.002, 2.632, 8.295], [-2.554, 2.649, 8.295], [-5.089, 6.27, 8.289], [0.235, 3.488, 10.939], [-6.555, 4.689, 10.533], [-6.292, 7.221, 11.838], [-2.144, 2.517, 12.152], [-8.382, 8.989, 12.602], [-2.207, 7.195, 12.468], [-6.937, 10.673, 14.491], [-6.449, 6.245, 14.572], [-0.289, 4.207, 14.367], [-3.256, 5.221, 14.371], [-6.974, 8.43, 16.602], [-4.04, 7.434, 16.295], [-0.422, 1.892, 16.332], [-3.272, 2.985, 16.57], [0.97, 3.626, 18.511], [-8.207, 6.608, 18.57], [-1.896, 4.717, 18.583], [-5.252, 5.565, 18.594], [-8.682, 8.731, 20.615], [-5.052, 7.93, 20.366], [-1.503, 2.286, 20.676], [-2.104, 6.972, 20.67]]}}, {"contact_face": "(110)", "contact_strains_percent": [6.4, -1.8], "area_angstrom2": 55.4, "formula": "B84N84Sn28", "electron_barrier_eV": 2.53, "hole_barrier_eV": 3.25, "interface_energy_J_per_m2": 3.31, "rough_electron_barriers_at_the_semiconductors_upper_and_lower_faces_from_the_field_in_its_middle_eV": [2.37, 2.69], "k_mesh": [4, 4, 1], "largest_force_eV_per_angstrom": 0.32, "relaxation_settled": true, "thickest_mixed_layer_angstrom": 0.0, "contact_atoms": 28, "contact_atoms_over_3.6_angstrom_from_the_semiconductors": 24, "structure_from_the_learned_potential": {"lattice_angstrom": [[5.11, 3.613, 0.0], [-5.11, 7.227, 0.0], [-2.795, 2.118, 34.398]], "species": ["Sn", "Sn", "Sn", "Sn", "Sn", "Sn", "N", "N", "N", "N", "N", "N", "B", "B", "B", "B", "B", "B", "N", "N", "B", "B", "N", "N", "N", "B", "B", "N", "B", "B", "B", "N", "N", "N", "B", "N", "N", "N", "B", "B", "B", "B", "N", "N", "N", "B", "N", "B", "B", "B", "N", "N", "B", "B", "N", "N", "N", "N", "N", "N", "B", "B", "B", "B", "B", "B", "N", "N", "N", "N", "N", "N", "B", "B", "B", "B", "B", "B", "N", "N", "N", "N", "N", "N", "B", "B", "B", "B", "B", "B", "N", "N", "N", "N", "N", "N", "B", "B", "B", "B", "B", "B", "N", "N", "N", "N", "N", "N", "B", "B", "B", "B", "B", "B", "N", "N", "N", "N", "N", "N", "B", "B", "B", "B", "B", "B", "N", "N", "B", "B", "B", "B", "N", "B", "N", "N", "B", "N", "B", "B", "B", "B", "B", "B", "N", "N", "N", "N", "N", "N", "N", "B", "B", "N", "B", "N", "B", "B", "N", "B", "N", "N", "B", "B", "B", "B", "B", "B", "N", "N", "N", "N", "N", "N", "Sn", "Sn", "Sn", "Sn", "Sn", "Sn", "Sn", "Sn", "Sn", "Sn", "Sn", "Sn", "Sn", "Sn", "Sn", "Sn", "Sn", "Sn", "Sn", "Sn", "Sn", "Sn"], "cartesian_positions_angstrom": [[3.005, 3.443, -11.87], [-2.519, 5.848, -11.86], [0.209, 6.961, -11.816], [0.159, 2.497, -11.869], [2.766, 5.733, -10.088], [0.169, 9.308, -10.082], [3.808, 4.454, -8.313], [1.253, 8.066, -8.309], [1.306, 4.429, -8.298], [-1.254, 4.474, -8.294], [-1.245, 8.043, -8.298], [-3.807, 8.077, -8.287], [-2.527, 3.691, -8.259], [0.024, 0.074, -8.264], [-2.548, 7.408, -8.075], [-0.0, 3.799, -8.079], [2.56, 3.751, -8.036], [0.006, 7.36, -8.031], [0.002, 2.676, -7.069], [-2.549, 6.281, -7.068], [1.275, 1.784, -7.06], [-1.275, 5.388, -7.057], [2.56, 6.295, -7.042], [0.002, 9.912, -7.044], [2.562, 2.667, -7.042], [1.275, 9.025, -7.039], [3.834, 5.41, -7.038], [0.012, 6.272, -7.043], [1.3, 5.41, -7.019], [-1.262, 9.029, -7.021], [-2.546, 3.604, -5.738], [3.837, 4.509, -5.747], [1.284, 8.122, -5.752], [1.277, 0.895, -5.751], [0.005, -0.008, -5.738], [-1.274, 4.504, -5.747], [-1.268, 8.12, -5.744], [1.284, 4.503, -5.742], [0.002, 3.61, -5.72], [-2.552, 7.226, -5.722], [2.563, 3.61, -5.707], [0.009, 7.219, -5.708], [2.553, 6.319, -4.472], [-2.552, 6.317, -4.477], [0.002, 2.703, -4.475], [1.28, 1.8, -4.465], [0.001, 9.934, -4.473], [-1.277, 1.808, -4.462], [-1.27, 9.03, -4.457], [-1.275, 5.411, -4.466], [0.006, 6.315, -4.468], [2.56, 2.703, -4.47], [-3.831, 5.418, -4.463], [1.284, 5.413, -4.456], [1.278, 8.13, -3.194], [1.278, 0.903, -3.194], [3.832, 4.517, -3.194], [-1.278, 4.517, -3.194], [-1.278, 8.13, -3.194], [1.278, 4.517, -3.194], [-2.555, 7.227, -3.194], [2.555, 3.613, -3.194], [0.0, 3.613, -3.194], [0.0, 7.227, -3.194], [-5.11, 7.227, -3.194], [-2.555, 3.613, -3.194], [-2.555, 6.323, -1.916], [2.555, 2.71, -1.916], [0.0, 2.71, -1.916], [0.0, 6.323, -1.916], [0.0, 9.936, -1.916], [2.555, 6.323, -1.916], [-1.278, 9.033, -1.916], [-1.278, 1.807, -1.916], [1.278, 5.42, -1.916], [-3.832, 5.42, -1.916], [1.278, 1.807, -1.916], [-1.278, 5.42, -1.916], [-1.278, 8.13, -0.639], [3.832, 4.517, -0.639], [1.278, 4.517, -0.639], [1.278, 8.13, -0.639], [1.278, 0.903, -0.639], [-1.278, 4.517, -0.639], [-5.11, 7.227, -0.639], [0.0, 3.613, -0.639], [-2.555, 3.613, -0.639], [-2.555, 7.227, -0.639], [2.555, 3.613, -0.639], [0.0, 7.227, -0.639], [0.0, 9.936, 0.639], [0.0, 2.71, 0.639], [2.555, 6.323, 0.639], [-2.555, 6.323, 0.639], [2.555, 2.71, 0.639], [0.0, 6.323, 0.639], [1.278, 1.807, 0.639], [1.278, 5.42, 0.639], [-1.278, 5.42, 0.639], [-1.278, 9.033, 0.639], [-1.278, 1.807, 0.639], [-3.832, 5.42, 0.639], [1.278, 0.903, 1.916], [1.278, 4.517, 1.916], [-1.278, 4.517, 1.916], [-1.278, 8.13, 1.916], [3.832, 4.517, 1.916], [1.278, 8.13, 1.916], [2.555, 3.613, 1.916], [-2.555, 3.613, 1.916], [0.0, 7.227, 1.916], [-5.11, 7.227, 1.916], [0.0, 3.613, 1.916], [-2.555, 7.227, 1.916], [2.555, 2.71, 3.194], [2.555, 6.323, 3.194], [0.0, 6.323, 3.194], [0.0, 9.936, 3.194], [0.0, 2.71, 3.194], [-2.555, 6.323, 3.194], [-1.278, 1.807, 3.194], [-1.278, 5.42, 3.194], [-3.832, 5.42, 3.194], [1.278, 1.807, 3.194], [1.278, 5.42, 3.194], [-1.278, 9.033, 3.194], [1.278, 8.126, 4.472], [-1.275, 4.51, 4.47], [-2.552, 3.613, 4.459], [0.003, 7.223, 4.461], [2.556, 3.609, 4.462], [0.002, 3.611, 4.461], [1.28, 4.51, 4.472], [-2.552, 7.221, 4.464], [3.832, 4.511, 4.472], [-1.277, 8.124, 4.47], [-0.001, -0.003, 4.463], [1.276, 0.895, 4.472], [-3.829, 5.418, 5.715], [1.282, 5.417, 5.716], [-1.28, 9.027, 5.714], [-1.275, 1.808, 5.714], [-1.271, 5.414, 5.718], [1.277, 1.805, 5.714], [-2.552, 6.312, 5.745], [0.005, 6.315, 5.745], [2.558, 6.315, 5.742], [0.003, 2.704, 5.75], [2.553, 2.7, 5.75], [-0.002, 9.924, 5.754], [1.281, 8.093, 7.051], [0.002, -0.005, 7.031], [-2.556, 7.205, 7.045], [-1.275, 8.086, 7.054], [0.006, 7.205, 7.052], [-1.271, 4.482, 7.048], [-2.545, 3.601, 7.042], [-0.002, 3.601, 7.051], [-3.835, 8.089, 7.057], [2.556, 3.599, 7.05], [3.836, 4.472, 7.058], [1.278, 4.473, 7.059], [-3.809, 5.576, 8.058], [-1.293, 9.179, 8.065], [1.282, 5.59, 8.068], [-1.279, 1.964, 8.065], [1.279, 1.972, 8.072], [-1.269, 5.573, 8.097], [0.01, 6.253, 8.296], [-2.555, 6.247, 8.292], [2.565, 6.244, 8.293], [-0.004, 2.626, 8.31], [2.558, 2.622, 8.309], [0.001, 9.836, 8.334], [5.087, 3.472, 10.638], [-1.155, 4.138, 10.725], [-2.663, 6.397, 12.037], [3.373, 5.42, 12.264], [-0.51, 8.36, 12.31], [0.99, 3.89, 12.619], [4.833, 3.647, 14.224], [2.25, 1.709, 14.191], [-1.6, 4.566, 14.224], [0.907, 6.557, 14.295], [-4.133, 5.522, 16.479], [-1.578, 7.295, 16.447], [-0.307, 2.811, 16.402], [2.32, 4.521, 16.232], [1.102, 0.886, 18.395], [3.613, 2.707, 18.308], [-0.199, 5.318, 18.345], [2.372, 7.046, 18.22], [-1.332, 7.172, 20.494], [0.706, 9.621, 20.599], [1.29, 3.482, 20.373], [-1.896, 2.381, 20.819]]}, "structure_relaxed_in_r2scan": {"lattice_angstrom": [[5.11, 3.613, 0.0], [-5.11, 7.227, 0.0], [-2.797, 2.43, 34.274]], "species": ["Sn", "Sn", "Sn", "Sn", "Sn", "Sn", "N", "N", "N", "N", "N", "N", "B", "B", "B", "B", "B", "B", "N", "N", "B", "B", "N", "N", "N", "B", "B", "N", "B", "B", "B", "N", "N", "N", "B", "N", "N", "N", "B", "B", "B", "B", "N", "N", "N", "B", "N", "B", "B", "B", "N", "N", "B", "B", "N", "N", "N", "N", "N", "N", "B", "B", "B", "B", "B", "B", "N", "N", "N", "N", "N", "N", "B", "B", "B", "B", "B", "B", "N", "N", "N", "N", "N", "N", "B", "B", "B", "B", "B", "B", "N", "N", "N", "N", "N", "N", "B", "B", "B", "B", "B", "B", "N", "N", "N", "N", "N", "N", "B", "B", "B", "B", "B", "B", "N", "N", "N", "N", "N", "N", "B", "B", "B", "B", "B", "B", "N", "N", "B", "B", "B", "B", "N", "B", "N", "N", "B", "N", "B", "B", "B", "B", "B", "B", "N", "N", "N", "N", "N", "N", "N", "B", "B", "N", "B", "N", "B", "B", "N", "B", "N", "N", "B", "B", "B", "B", "B", "B", "N", "N", "N", "N", "N", "N", "Sn", "Sn", "Sn", "Sn", "Sn", "Sn", "Sn", "Sn", "Sn", "Sn", "Sn", "Sn", "Sn", "Sn", "Sn", "Sn", "Sn", "Sn", "Sn", "Sn", "Sn", "Sn"], "cartesian_positions_angstrom": [[2.855, 3.401, -11.881], [-2.583, 6.202, -11.863], [0.26, 6.939, -11.741], [-0.055, 2.665, -11.873], [2.624, 5.761, -10.125], [0.092, 9.375, -10.132], [3.8, 4.474, -8.304], [1.244, 8.089, -8.305], [1.297, 4.463, -8.286], [-1.257, 4.493, -8.3], [-1.261, 8.078, -8.286], [-3.812, 8.108, -8.298], [-2.539, 3.692, -8.308], [0.016, 0.077, -8.309], [-2.565, 7.43, -8.094], [-0.01, 3.815, -8.097], [2.557, 3.774, -8.043], [-0.0, 7.387, -8.048], [-0.001, 2.698, -7.065], [-2.556, 6.312, -7.064], [1.272, 1.803, -7.082], [-1.283, 5.415, -7.084], [2.554, 6.323, -7.036], [0.0, 9.935, -7.036], [2.558, 2.692, -7.031], [1.27, 9.045, -7.063], [3.824, 5.432, -7.063], [0.003, 6.305, -7.032], [1.294, 5.443, -7.038], [-1.261, 9.056, -7.037], [-2.554, 3.616, -5.755], [3.833, 4.523, -5.747], [1.278, 8.135, -5.747], [1.276, 0.902, -5.747], [0.0, 0.002, -5.755], [-1.277, 4.516, -5.748], [-1.273, 8.129, -5.741], [1.282, 4.518, -5.74], [-0.001, 3.62, -5.736], [-2.557, 7.232, -5.735], [2.561, 3.62, -5.718], [0.006, 7.233, -5.719], [2.557, 6.322, -4.469], [-2.553, 6.321, -4.472], [0.002, 2.709, -4.473], [1.276, 1.8, -4.478], [0.0, 9.935, -4.469], [-1.276, 1.807, -4.474], [-1.274, 9.032, -4.47], [-1.279, 5.413, -4.478], [0.001, 6.319, -4.466], [2.556, 2.706, -4.465], [-3.832, 5.42, -4.474], [1.282, 5.42, -4.469], [1.278, 8.13, -3.194], [1.278, 0.903, -3.194], [3.832, 4.517, -3.194], [-1.278, 4.517, -3.194], [-1.278, 8.13, -3.194], [1.278, 4.517, -3.194], [-2.555, 7.227, -3.194], [2.555, 3.613, -3.194], [0.0, 3.613, -3.194], [0.0, 7.227, -3.194], [-5.11, 7.227, -3.194], [-2.555, 3.613, -3.194], [-2.555, 6.323, -1.916], [2.555, 2.71, -1.916], [0.0, 2.71, -1.916], [0.0, 6.323, -1.916], [0.0, 9.936, -1.916], [2.555, 6.323, -1.916], [-1.278, 9.033, -1.916], [-1.278, 1.807, -1.916], [1.278, 5.42, -1.916], [-3.832, 5.42, -1.916], [1.278, 1.807, -1.916], [-1.278, 5.42, -1.916], [-1.278, 8.13, -0.639], [3.832, 4.517, -0.639], [1.278, 4.517, -0.639], [1.278, 8.13, -0.639], [1.278, 0.903, -0.639], [-1.278, 4.517, -0.639], [-5.11, 7.227, -0.639], [0.0, 3.613, -0.639], [-2.555, 3.613, -0.639], [-2.555, 7.227, -0.639], [2.555, 3.613, -0.639], [0.0, 7.227, -0.639], [0.0, 9.936, 0.639], [0.0, 2.71, 0.639], [2.555, 6.323, 0.639], [-2.555, 6.323, 0.639], [2.555, 2.71, 0.639], [0.0, 6.323, 0.639], [1.278, 1.807, 0.639], [1.278, 5.42, 0.639], [-1.278, 5.42, 0.639], [-1.278, 9.033, 0.639], [-1.278, 1.807, 0.639], [-3.832, 5.42, 0.639], [1.278, 0.903, 1.916], [1.278, 4.517, 1.916], [-1.278, 4.517, 1.916], [-1.278, 8.13, 1.916], [3.832, 4.517, 1.916], [1.278, 8.13, 1.916], [2.555, 3.613, 1.916], [-2.555, 3.613, 1.916], [0.0, 7.227, 1.916], [-5.11, 7.227, 1.916], [0.0, 3.613, 1.916], [-2.555, 7.227, 1.916], [2.555, 2.71, 3.194], [2.555, 6.323, 3.194], [0.0, 6.323, 3.194], [0.0, 9.936, 3.194], [0.0, 2.71, 3.194], [-2.555, 6.323, 3.194], [-1.278, 1.807, 3.194], [-1.278, 5.42, 3.194], [-3.832, 5.42, 3.194], [1.278, 1.807, 3.194], [1.278, 5.42, 3.194], [-1.278, 9.033, 3.194], [1.275, 8.126, 4.469], [-1.282, 4.517, 4.474], [-2.555, 3.611, 4.473], [-0.001, 7.217, 4.479], [2.555, 3.615, 4.469], [-0.006, 3.617, 4.469], [1.276, 4.514, 4.472], [-2.551, 7.221, 4.475], [3.837, 4.514, 4.473], [-1.276, 8.128, 4.471], [0.007, 0.0, 4.469], [1.282, 0.906, 4.476], [-3.829, 5.421, 5.73], [1.274, 5.428, 5.733], [-1.273, 9.031, 5.732], [-1.277, 1.821, 5.722], [-1.282, 5.425, 5.758], [1.283, 1.817, 5.734], [-2.563, 6.328, 5.746], [-0.001, 6.322, 5.75], [2.555, 6.323, 5.746], [0.005, 2.714, 5.744], [2.562, 2.713, 5.74], [0.001, 9.941, 5.742], [1.281, 8.119, 7.049], [-0.0, 0.004, 7.057], [-2.555, 7.215, 7.087], [-1.28, 8.104, 7.05], [0.004, 7.223, 7.085], [-1.274, 4.509, 7.049], [-2.542, 3.637, 7.062], [-0.011, 3.637, 7.06], [-3.838, 8.112, 7.051], [2.546, 3.618, 7.071], [3.831, 4.489, 7.04], [1.277, 4.502, 7.06], [-3.82, 5.605, 8.079], [-1.293, 9.191, 8.072], [1.274, 5.625, 8.091], [-1.281, 1.969, 8.063], [1.28, 1.979, 8.088], [-1.273, 5.518, 8.292], [0.022, 6.297, 8.291], [-2.576, 6.284, 8.297], [2.571, 6.263, 8.284], [-0.008, 2.646, 8.297], [2.553, 2.645, 8.297], [-0.014, 9.869, 8.29], [5.077, 3.618, 10.778], [-1.171, 4.219, 10.353], [-2.721, 6.457, 12.207], [3.388, 5.747, 12.281], [-0.456, 8.333, 12.117], [1.013, 4.026, 12.298], [4.91, 3.781, 14.146], [2.367, 1.911, 14.065], [-1.325, 4.643, 14.182], [1.001, 6.75, 14.182], [-4.15, 5.542, 16.302], [-1.623, 7.316, 16.291], [-0.211, 2.867, 16.374], [2.312, 4.737, 16.22], [1.285, 1.014, 18.342], [3.731, 2.797, 18.124], [-0.195, 5.373, 18.21], [2.346, 7.171, 18.09], [-1.555, 7.275, 20.292], [0.153, 9.935, 20.7], [1.196, 3.574, 20.251], [-2.377, 2.726, 20.834]]}}, {"contact_face": "(101)", "contact_strains_percent": [0.0, -6.2], "area_angstrom2": 36.9, "formula": "B60N60Sn17", "electron_barrier_eV": 2.39, "hole_barrier_eV": 3.39, "interface_energy_J_per_m2": 3.45, "rough_electron_barriers_at_the_semiconductors_upper_and_lower_faces_from_the_field_in_its_middle_eV": [2.16, 2.62], "k_mesh": [6, 4, 1], "largest_force_eV_per_angstrom": 0.153, "relaxation_settled": true, "thickest_mixed_layer_angstrom": 0.0, "contact_atoms": 17, "contact_atoms_over_3.6_angstrom_from_the_semiconductors": 14, "structure_from_the_learned_potential": {"lattice_angstrom": [[2.555, 3.613, 0.0], [-7.665, 3.613, 0.0], [-3.328, 3.001, 34.51]], "species": ["Sn", "Sn", "Sn", "Sn", "Sn", "N", "N", "N", "N", "B", "B", "B", "B", "B", "N", "N", "B", "N", "B", "N", "B", "N", "B", "N", "B", "N", "N", "B", "B", "B", "N", "B", "N", "N", "N", "B", "B", "N", "N", "N", "N", "B", "B", "B", "B", "N", "N", "N", "N", "B", "B", "B", "B", "N", "N", "N", "N", "B", "B", "B", "B", "N", "N", "N", "N", "B", "B", "B", "B", "N", "N", "N", "N", "B", "B", "B", "B", "N", "N", "N", "N", "B", "B", "B", "B", "N", "B", "B", "N", "B", "N", "B", "N", "N", "B", "N", "N", "N", "B", "B", "B", "B", "B", "B", "B", "N", "N", "N", "N", "N", "N", "B", "B", "N", "B", "B", "N", "B", "B", "B", "B", "N", "N", "N", "N", "Sn", "Sn", "Sn", "Sn", "Sn", "Sn", "Sn", "Sn", "Sn", "Sn", "Sn", "Sn"], "cartesian_positions_angstrom": [[-0.009, 3.937, -13.038], [-4.689, 5.186, -12.772], [0.221, 0.787, -11.788], [-2.644, 3.265, -11.774], [-2.388, 5.666, -10.075], [-1.291, 4.43, -8.325], [-1.288, 0.826, -8.303], [-6.397, 4.464, -8.309], [-3.797, 4.45, -8.304], [-5.122, 3.689, -8.26], [0.005, 0.184, -8.079], [0.014, 3.767, -8.075], [-2.557, 3.744, -8.038], [-6.379, 5.394, -7.075], [-5.11, 6.289, -7.072], [-0.006, 2.675, -7.055], [-1.284, 1.788, -7.042], [-2.57, 2.664, -7.041], [-3.83, 5.411, -7.044], [-5.112, 2.687, -7.035], [-3.855, 1.805, -7.008], [-6.391, 4.506, -5.75], [-5.116, 3.61, -5.731], [-1.285, 4.495, -5.748], [0.003, -0.007, -5.725], [-3.837, 4.507, -5.747], [-1.28, 0.884, -5.742], [-0.0, 3.606, -5.717], [-2.566, 3.612, -5.701], [1.275, 1.8, -4.466], [-5.112, 6.316, -4.479], [-3.833, 5.417, -4.46], [-2.561, 2.7, -4.47], [-5.11, 2.703, -4.472], [-0.003, 2.706, -4.476], [-3.839, 1.797, -4.46], [-1.276, 1.801, -4.46], [-3.832, 4.517, -3.194], [-1.278, 4.517, -3.194], [-6.387, 4.517, -3.194], [-1.278, 0.903, -3.194], [-5.11, 3.613, -3.194], [-2.555, 3.613, -3.194], [-7.665, 3.613, -3.194], [0.0, 3.613, -3.194], [-5.11, 2.71, -1.916], [-2.555, 2.71, -1.916], [-5.11, 6.323, -1.916], [0.0, 2.71, -1.916], [-3.832, 5.42, -1.916], [-3.832, 1.807, -1.916], [-6.387, 5.42, -1.916], [-1.278, 1.807, -1.916], [-3.832, 4.517, -0.639], [-1.278, 4.517, -0.639], [-6.387, 4.517, -0.639], [-1.278, 0.903, -0.639], [-5.11, 3.613, -0.639], [-2.555, 3.613, -0.639], [-7.665, 3.613, -0.639], [0.0, 3.613, -0.639], [-5.11, 2.71, 0.639], [-2.555, 2.71, 0.639], [-5.11, 6.323, 0.639], [0.0, 2.71, 0.639], [-3.832, 5.42, 0.639], [-1.278, 5.42, 0.639], [-6.387, 5.42, 0.639], [-1.278, 1.807, 0.639], [-3.832, 4.517, 1.916], [-1.278, 4.517, 1.916], [-6.387, 4.517, 1.916], [-1.278, 0.903, 1.916], [-5.11, 3.613, 1.916], [-2.555, 3.613, 1.916], [-7.665, 3.613, 1.916], [0.0, 3.613, 1.916], [-5.11, 2.71, 3.194], [-2.555, 2.71, 3.194], [-5.11, 6.323, 3.194], [0.0, 2.71, 3.194], [-3.832, 5.42, 3.194], [-1.278, 5.42, 3.194], [-6.387, 5.42, 3.194], [-1.278, 1.807, 3.194], [-3.83, 4.511, 4.467], [-2.551, 3.611, 4.46], [0.0, -0.002, 4.46], [-1.277, 0.901, 4.468], [-5.109, 3.612, 4.459], [-6.388, 4.513, 4.469], [0.003, 3.611, 4.458], [-1.275, 4.512, 4.467], [-5.113, 6.314, 5.744], [-3.834, 5.416, 5.733], [-2.559, 2.698, 5.744], [-0.005, 2.702, 5.744], [-5.113, 2.701, 5.743], [-1.279, 1.8, 5.736], [1.274, 1.803, 5.735], [-3.836, 1.8, 5.735], [0.0, 3.613, 6.992], [0.0, -0.002, 6.994], [-2.557, 3.609, 6.991], [-5.108, 3.61, 6.992], [-3.833, 4.512, 7.017], [-1.278, 0.898, 7.021], [-6.386, 4.51, 7.018], [-1.281, 4.51, 7.018], [0.002, 2.677, 8.33], [-5.111, 6.292, 8.334], [1.278, 1.797, 8.326], [-1.275, 1.798, 8.33], [-2.554, 2.676, 8.33], [-3.834, 5.412, 8.327], [-3.833, 1.799, 8.326], [-5.111, 2.677, 8.335], [0.005, 3.78, 9.345], [-2.561, 3.781, 9.345], [-5.108, 3.784, 9.35], [-0.001, 0.174, 9.352], [-1.279, 0.832, 9.576], [-6.385, 4.446, 9.581], [-1.278, 4.436, 9.575], [-3.833, 4.444, 9.58], [-5.951, 5.818, 12.396], [-1.226, 4.754, 12.624], [-4.011, 3.934, 13.495], [-0.873, 1.39, 13.512], [-5.676, 6.12, 15.504], [-1.747, 4.482, 15.633], [-0.648, 1.826, 16.547], [-4.402, 3.671, 16.766], [-6.876, 2.99, 18.493], [-2.809, 1.346, 18.634], [0.731, 2.243, 19.684], [-2.922, 4.174, 19.695]]}, "structure_relaxed_in_r2scan": {"lattice_angstrom": [[2.555, 3.613, 0.0], [-7.665, 3.613, 0.0], [-3.54, 3.523, 34.47]], "species": ["Sn", "Sn", "Sn", "Sn", "Sn", "N", "N", "N", "N", "B", "B", "B", "B", "B", "N", "N", "B", "N", "B", "N", "B", "N", "B", "N", "B", "N", "N", "B", "B", "B", "N", "B", "N", "N", "N", "B", "B", "N", "N", "N", "N", "B", "B", "B", "B", "N", "N", "N", "N", "B", "B", "B", "B", "N", "N", "N", "N", "B", "B", "B", "B", "N", "N", "N", "N", "B", "B", "B", "B", "N", "N", "N", "N", "B", "B", "B", "B", "N", "N", "N", "N", "B", "B", "B", "B", "N", "B", "B", "N", "B", "N", "B", "N", "N", "B", "N", "N", "N", "B", "B", "B", "B", "B", "B", "B", "N", "N", "N", "N", "N", "N", "B", "B", "N", "B", "B", "N", "B", "B", "B", "B", "N", "N", "N", "N", "Sn", "Sn", "Sn", "Sn", "Sn", "Sn", "Sn", "Sn", "Sn", "Sn", "Sn", "Sn"], "cartesian_positions_angstrom": [[0.32, 3.814, -12.9], [-4.524, 5.22, -12.244], [0.388, 0.98, -11.432], [-2.37, 3.073, -11.621], [-2.341, 5.912, -10.253], [-1.278, 4.457, -8.296], [-1.286, 0.847, -8.29], [-6.407, 4.472, -8.3], [-3.803, 4.47, -8.294], [-5.113, 3.687, -8.293], [0.002, 0.187, -8.079], [0.008, 3.792, -8.074], [-2.559, 3.784, -8.062], [-6.382, 5.412, -7.089], [-5.106, 6.299, -7.058], [-0.005, 2.694, -7.048], [-1.28, 1.812, -7.065], [-2.557, 2.691, -7.039], [-3.82, 5.42, -7.071], [-5.105, 2.7, -7.04], [-3.844, 1.822, -7.043], [-6.388, 4.517, -5.748], [-5.113, 3.612, -5.755], [-1.277, 4.513, -5.74], [0.007, -0.001, -5.735], [-3.835, 4.514, -5.743], [-1.273, 0.902, -5.741], [0.005, 3.618, -5.727], [-2.561, 3.624, -5.722], [1.281, 1.801, -4.478], [-5.109, 6.319, -4.471], [-3.832, 5.416, -4.476], [-2.555, 2.709, -4.468], [-5.11, 2.707, -4.469], [-0.0, 2.706, -4.47], [-3.835, 1.806, -4.47], [-1.278, 1.804, -4.472], [-3.832, 4.517, -3.194], [-1.278, 4.517, -3.194], [-6.387, 4.517, -3.194], [-1.278, 0.903, -3.194], [-5.11, 3.613, -3.194], [-2.555, 3.613, -3.194], [-7.665, 3.613, -3.194], [0.0, 3.613, -3.194], [-5.11, 2.71, -1.916], [-2.555, 2.71, -1.916], [-5.11, 6.323, -1.916], [0.0, 2.71, -1.916], [-3.832, 5.42, -1.916], [-3.832, 1.807, -1.916], [-6.387, 5.42, -1.916], [-1.278, 1.807, -1.916], [-3.832, 4.517, -0.639], [-1.278, 4.517, -0.639], [-6.387, 4.517, -0.639], [-1.278, 0.903, -0.639], [-5.11, 3.613, -0.639], [-2.555, 3.613, -0.639], [-7.665, 3.613, -0.639], [0.0, 3.613, -0.639], [-5.11, 2.71, 0.639], [-2.555, 2.71, 0.639], [-5.11, 6.323, 0.639], [0.0, 2.71, 0.639], [-3.832, 5.42, 0.639], [-1.278, 5.42, 0.639], [-6.387, 5.42, 0.639], [-1.278, 1.807, 0.639], [-3.832, 4.517, 1.916], [-1.278, 4.517, 1.916], [-6.387, 4.517, 1.916], [-1.278, 0.903, 1.916], [-5.11, 3.613, 1.916], [-2.555, 3.613, 1.916], [-7.665, 3.613, 1.916], [0.0, 3.613, 1.916], [-5.11, 2.71, 3.194], [-2.555, 2.71, 3.194], [-5.11, 6.323, 3.194], [0.0, 2.71, 3.194], [-3.832, 5.42, 3.194], [-1.278, 5.42, 3.194], [-6.387, 5.42, 3.194], [-1.278, 1.807, 3.194], [-3.833, 4.514, 4.469], [-2.555, 3.611, 4.468], [0.001, -0.001, 4.469], [-1.276, 0.902, 4.469], [-5.11, 3.61, 4.469], [-6.386, 4.515, 4.469], [0.0, 3.612, 4.468], [-1.278, 4.515, 4.468], [-5.112, 6.319, 5.751], [-3.834, 5.418, 5.746], [-2.554, 2.705, 5.75], [-0.0, 2.706, 5.749], [-5.11, 2.706, 5.751], [-1.276, 1.801, 5.748], [1.276, 1.802, 5.749], [-3.832, 1.804, 5.744], [-0.002, 3.617, 7.008], [-0.001, 0.004, 7.012], [-2.554, 3.616, 7.006], [-5.109, 3.618, 7.006], [-3.831, 4.517, 7.017], [-1.279, 0.902, 7.02], [-6.387, 4.514, 7.02], [-1.279, 4.518, 7.017], [0.001, 2.688, 8.334], [-5.112, 6.302, 8.335], [1.278, 1.809, 8.351], [-1.277, 1.812, 8.35], [-2.557, 2.688, 8.329], [-3.836, 5.423, 8.35], [-3.834, 1.811, 8.348], [-5.113, 2.686, 8.329], [-0.0, 3.794, 9.36], [-2.556, 3.79, 9.356], [-5.11, 3.788, 9.354], [-0.004, 0.167, 9.39], [-1.283, 0.851, 9.568], [-6.385, 4.452, 9.568], [-1.28, 4.455, 9.569], [-3.832, 4.45, 9.569], [-5.386, 6.094, 12.372], [-0.9, 4.853, 13.16], [-3.676, 4.167, 13.725], [-0.393, 1.76, 13.439], [-5.711, 6.107, 15.421], [-1.314, 4.702, 16.169], [-0.772, 1.707, 16.578], [-4.197, 4.05, 16.908], [-6.818, 3.548, 18.56], [-2.659, 1.81, 19.214], [0.886, 2.711, 19.991], [-2.946, 4.688, 19.776]]}}], "run_times": ["structure search with the learned potential PET-MAD, 4 runs (137 to 209 atoms): 789 to 1,348 s each on 16 vCPUs (AMD EPYC).", "r²SCAN relaxation in our DFT code, 4 runs (137 to 209 atoms): 303 to 886 s each on 16 vCPUs (AMD EPYC, Intel Xeon).", "r²SCAN single point in our DFT code (209 atoms): 2,340 s on 16 vCPUs (Intel Xeon).", "r²SCAN single point in our DFT code, 3 runs (137 to 196 atoms): 86 to 137 s each on 16 vCPUs (AMD EPYC, Intel Xeon)."]}